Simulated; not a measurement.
{"formula": "AlNbO4", "space_group": "C2/m", "property": "large polarons", "method": {"name": "r²SCAN, by Fröhlich's model and Feynman's solution of it, from the band masses, the Born charges and the vibrations at Γ", "program": "dft", "known_error": "In our tests on six simple semiconductors and halides, the electrons' coupling lay within 20% of the value that follows from measurements in five (listed by Devreese, arXiv:cond-mat/0004497) and was half of it in CuCl (whose measured phonon we took from memory), and holes, edges of d or f bands and compounds of Pb, Bi or Po weren't tested."}, "notes": ["Masses are in electron masses, at the polar phonons' energy from each band edge, and α is the Fröhlich coupling. The model leaves out short-range forces, which can trap a carrier whatever its α.", "Here k is in the reciprocal vectors of the cell that is given.", "The remaining notes are on the crystal's structure and ground state.", "In a wide-gap oxide of Ti, V, Nb, Ta, Mo or W, the gap in r²SCAN is typically 0 to 15% below the measured edge of absorption, by our tests."], "structure": {"cell": {"a": 12.135, "b": 3.766, "c": 6.482, "beta": 107.76}, "sites": [["Al", "4i", 0.2021, 0, 0.3235], ["Nb", "4i", 0.1047, 0, 0.7369], ["O", "4i", 0.0572, 0, 0.3624], ["O", "4i", 0.1409, 0, 0.0265], ["O", "4i", 0.2631, 0, 0.6417], ["O", "4i", 0.3576, 0, 0.2965]], "relaxed_in": "r²SCAN", "starting_structure": "a calculated one from the Materials Project"}, "values": {"electron_frohlich_coupling": 3.14, "electron_polaron_binding_meV": 304, "electron_polaron_mass_m_e": 4.5, "hole_frohlich_coupling": 4.45, "hole_polaron_binding_meV": 441, "hole_polaron_mass_m_e": null, "mean_longitudinal_polar_phonon_meV": 93}, "ground_state": {"method": "r²SCAN", "program": "dft", "energy_above_hull_meV_per_atom": 0, "magnetic_order": "none"}, "notes_on_the_results": {"notes": ["ε∞ is 3.90 and ε₀ is 12.4, and 1/ε∞ − 1/ε₀, as a mean over directions, is 0.175. The longitudinal polar modes that screen most lie between 60 and 125 meV.", "Electrons, at the zone-boundary point k = (0, 0, 0.5): the conductivity mass is 1.6, and α uses ⟨√m⟩² = 2.2. Summed over the polar modes, α is 3.14, and with a mean phonon of 93 meV the length √(ħ/2mω) is 4.4 Å. The polaron is bound by 304 meV, and its mass is 4.5. With the band's anisotropy, the coupling adds to the polaron's mass, to first order, as α = 4.57 would in a round band. By direction and band, the masses run from about 0.66 to 33 or more, so one mass stands for them only roughly. So heavy a carrier, with so short a length, may really be a small polaron, which this model doesn't describe. Many carriers would lie further from the edge than the band was followed, so the conductivity mass and the polaron's mass are rough. The band is no ellipsoid, and by a rough estimate its warping could change the polaron's mass by a tenth to a fifth.", "Holes, at a point near k = (0.99, 0.42, −0.49): the conductivity mass is 4.9, and α uses ⟨√m⟩² = 4.3. Summed over the polar modes, α is 4.45, and with a mean phonon of 93 meV the length √(ħ/2mω) is 3.1 Å. The polaron is bound by 441 meV, and its mass is 15. By direction and band, the masses run from about 2.4 to 11 or more, so one mass stands for them only roughly. So heavy a carrier, with so short a length, may really be a small polaron, which this model doesn't describe. Many carriers would lie further from the edge than the band was followed, so the conductivity mass and the polaron's mass are rough. The band is no ellipsoid, and by a rough estimate its warping could change the polaron's mass by over a fifth. So the polaron's mass counts as no value.", "Each band within 0.12 eV of an edge is calculated out to 0.4 Å⁻¹ from it, and interpolated smoothly between the calculated directions. The conductivity mass is from the carriers' mean squared speed in those bands, by Boltzmann's weights. Their kT is set to two fifths of the phonons' energy, so that a parabolic band's current would be carried at that energy.", "For the coupling and the range of masses, a band is taken as a parabola in each direction, which understates α and the polaron's mass where it flattens further out. Where it doesn't reach the phonons' energy, the parabola is fitted where it comes nearest to that, and is rough. In the coupling, a split-off band counts by its Boltzmann factor at 300 K, or is left out if it's over 0.04 eV away and flat in some direction. A polaron's mass is the conductivity mass times the factor that Feynman's whole solution gives for the ellipsoid that best fits its band."]}, "run_times": {"this_property": ["r²SCAN DFPT Γ-point phonons, permittivity and Born charges with their ground state (12 atoms, 72 k-points, 288-point k-mesh for the field's response in a reduced basis): 4.5 min on 16 vCPUs (AMD EPYC).", "r²SCAN single point with band energies, 5 runs (12 atoms, 72 k-points): from 6 s (bands at 11 k-points) to 38 s (bands at 169 k-points) on 4 vCPUs, summing to 68 s.", "r²SCAN single point with band energies (12 atoms, 72 k-points, bands at 393 k-points): 8 s on 16 vCPUs (AMD EPYC).", "Together these used 78 vCPU-minutes."]}}